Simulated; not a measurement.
{"formula": "Tl2CS3", "space_group": "C2/c", "property": "Seebeck coefficient against doping and temperature", "of": {"carriers": "holes"}, "method": {"name": "Boltzmann equation at a constant relaxation time, on HSE06's bands with spin–orbit coupling, as our own script fitted them to its levels and r²SCAN's", "program": "The DFT code and BoltzTraP2 26.3.1", "known_error": "In our only tests with gaps over 1 eV in r²SCAN, on three oxides and TiCoSb, whose gaps reach 2.2 eV, it fell short of all 14 measured coefficients, typically by a third."}, "notes": ["BoltzTraP2 interpolated the bands from 507 k-points that symmetry leaves distinct, and misses further points near the edges by about 3 meV.", "Each mass is that of one parabolic band with as many holes and the same conductivity or Seebeck coefficient.", "The values without an axis are for grains of all orientations side by side. In so low a symmetry the axes are the conductivity's principal ones, which are found anew at each doping and temperature.", "While one sign of carrier conducts, the coefficient depends on how the relaxation time changes with energy, and not on its length. The second set of values has scattering in proportion to the density of states, which in doped crystals missed measurements by more, nearly always falling short, and sometimes had the wrong sign.", "The highest power factor is sought among the dopings of 10¹⁷ to 10²¹ per cm³ that give the coefficient the carriers' own sign, and leave the Fermi level within 0.5 eV of the gap.", "Doping only moves the Fermi level in the static crystal's bands, which is crude at 10²¹ per cm³. Phonon drag and polarons are left out, and whether the crystal can be so doped or so heated isn't calculated.", "The remaining notes are on the crystal's structure and ground state.", "The gap in r²SCAN+rVV10 is typically 20 to 30% too narrow, by our tests."], "caution": "The crystal's structure or ground state is in some doubt; see the notes after the results.", "values": {"net_doping_per_cm3": [1e+18, 1e+19, 1e+20, 1e+21], "seebeck_coefficient_microvolt_per_K": {"300 K": [600, 402, 213, 84], "600 K": [705, 507, 312, 139], "900 K": [759, 560, 363, 175]}, "seebeck_coefficient_with_scattering_by_density_of_states_microvolt_per_K": {"300 K": [536, 339, 147, 18], "600 K": [627, 429, 234, 68], "900 K": [688, 489, 293, 113]}, "seebeck_coefficient_by_axis_microvolt_per_K": {"best conducting": {"300 K": [608, 411, 221, 84], "600 K": [708, 510, 314, 135], "900 K": [756, 557, 360, 169]}, "second": {"300 K": [581, 383, 218, 94], "600 K": [720, 522, 327, 156], "900 K": [776, 578, 381, 193]}, "third": {"300 K": [604, 407, 191, 66], "600 K": [680, 482, 288, 121], "900 K": [740, 541, 345, 161]}}, "conductivity_over_relaxation_time_1e18_per_ohm_m_s": {"300 K": [0.036, 0.36, 3.5, 26], "600 K": [0.027, 0.27, 2.7, 22], "900 K": [0.021, 0.21, 2.1, 18]}, "conductivity_over_relaxation_time_by_axis_1e18_per_ohm_m_s": {"best conducting": {"300 K": [0.05, 0.5, 4.9, 40], "600 K": [0.04, 0.39, 3.9, 32], "900 K": [0.03, 0.3, 3.0, 26]}, "second": {"300 K": [0.03, 0.3, 2.9, 23], "600 K": [0.024, 0.24, 2.4, 21], "900 K": [0.02, 0.2, 2.0, 18]}, "third": {"300 K": [0.03, 0.3, 2.8, 15], "600 K": [0.019, 0.19, 1.8, 13], "900 K": [0.013, 0.13, 1.3, 10]}}, "fermi_level_below_the_valence_band_top_eV": {"300 K": [-0.12, -0.06, 0.01, 0.12], "600 K": [-0.3, -0.18, -0.06, 0.09], "900 K": [-0.51, -0.33, -0.15, 0.05]}, "conductivity_mass_in_electron_masses": {"300 K": [0.77, 0.78, 0.8, 1.1], "600 K": [1.0, 1.0, 1.1, 1.3], "900 K": [1.3, 1.3, 1.4, 1.6]}, "seebeck_mass_in_electron_masses": {"300 K": [2.3, 2.3, 2.3, 2.9], "600 K": [2.6, 2.6, 2.6, 2.7], "900 K": [2.6, 2.6, 2.6, 2.6]}, "highest_power_factor_over_relaxation_time_1e10_W_per_m_K2_s": {"300 K": 19, "600 K": 43, "900 K": 55}, "doping_at_that_power_factor_per_cm3": {"300 K": 4e+20, "600 K": 7e+20, "900 K": 1e+21}, "seebeck_coefficient_at_that_power_factor_microvolt_per_K": {"300 K": 117, "600 K": 162, "900 K": 178}, "gap_of_these_bands_eV": 2.06}, "structure": {"cell": {"a": 11.363, "b": 6.228, "c": 9.117, "beta": 118.25}, "sites": [["Tl", "8f", 0.1614, 0.3239, 0.1299], ["C", "4e", 0, 0.9544, 0.25], ["S", "4e", 0, 0.6782, 0.25], ["S", "8f", 0.1127, 0.0936, 0.4212]], "relaxed_in": "r²SCAN+rVV10", "starting_structure": "a calculated one from the Materials Project"}, "ground_state": {"method": "r²SCAN+rVV10", "program": "dft", "energy_above_hull_meV_per_atom": 90, "magnetic_order": "none"}, "notes_on_the_results": {"notes": ["The bands are r²SCAN's, corrected by a fit to HSE06's own levels at 58 k-points. Near the edges the fit misses a point that is left out of it by about 13 meV, on average.", "The bands have a gap of 2.06 eV, against a gap of 1.64 eV in r²SCAN with spin–orbit coupling.", "Within 0.3 eV of their top, the valence bands have maxima at a point near k = (0.26, 0.49, 0.19) (4 valleys), at Γ (one valley, 0.08 eV lower) and at a point near k = (0.5, 0.5, −0.13) (4 valleys, 0.15 eV lower). Here k is in the reciprocal axes of the conventional cell. Near the valence band's top the fit misses one of HSE06's own levels by 34 meV, so a valley there may be only the fit's, and the holes' masses and coefficients may be well off. Valleys with a barrier of under 15 meV between them count as one.", "The remaining notes are on the crystal's structure and ground state.", "The crystal's relaxation moved far from the starting structure."]}, "run_times": {"this_property": ["r²SCAN single point, 2 runs (12 atoms): 8 s (32 k-points) and 16 s (144 k-points) on 4 vCPUs (AMD EPYC).", "r²SCAN single point with band energies (12 atoms, 32 k-points, bands at 88 k-points): 7 s on 16 vCPUs (AMD EPYC).", "r²SCAN single point with band energies, 2 runs (12 atoms, 32 k-points): 12 s (bands at 30 k-points) and 14 s (bands at 54 k-points) on 4 vCPUs (AMD EPYC).", "r²SCAN+SOC single point with band energies, 7 runs (12 atoms, 32 k-points): from 5 s (bands at 6 k-points) to 98 s (bands at 135 k-points) on 16 vCPUs, summing to 3.8 min.", "Gaussian-process model of a hybrid's correction to the bands, 4 runs: 2 to 3 s each on 4 vCPUs (AMD EPYC), summing to 9 s.", "HSE06+SOC single point with band energies, 3 runs (12 atoms, 15 k-points, light settings): from 74 s (bands at 16 k-points) to 2.7 min (bands at 20 k-points) on 16 vCPUs, summing to 5.2 min.", "BoltzTraP2, band interpolation and Boltzmann transport (12 atoms, 10 bands, 507 irreducible k-points): 6 s on 4 vCPUs (AMD EPYC).", "BoltzTraP2, band interpolation and search for valleys (12 atoms, 10 bands, 507 irreducible k-points): 4 s on 4 vCPUs (AMD EPYC).", "Together these used 2.5 vCPU-hours."]}}